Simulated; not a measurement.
{"formula": "LiCoS2", "space_group": "P-3m1", "property": "relaxed structure and formation energy", "method": {"name": "r²SCAN", "program": "dft", "known_error": "On compounds other than oxides and halides in our tests, it missed measured formation enthalpies by 0.06 eV per atom and volumes by 1.6% on average. Its competing phases and elements may have used any of our builds. Put on one zero, their energies agreed within 0.13 meV per atom in nine of ten, but about one magnetic run in fifty ended in another state."}, "notes": ["A learned potential took the relaxation's first steps, and DFT finished it. No distortion of lower symmetry was looked for, except any that an order of spins or orbitals brings, so the crystal may be unstable against one.", "The hull is built from a list of measured and predicted phases of these elements, in the same method. Most of those were relaxed by a learned potential and then loosely by DFT, which in a few left the potential's cell as it was.", "In our tests the cohesive energies of 22 transition metals missed by 0.4 eV per atom on average, and a compound carries its elements' errors in proportion.", "The formation energy is relative to bcc Li, ferromagnetic fcc Co (lower in r²SCAN than its usual form) and orthorhombic S₈."], "caution": "Some of these results are doubtful; see the notes after them.", "structure": {"cell": {"a": 3.383, "c": 5.724}, "sites": [["Li", "1a", 0, 0, 0], ["Co", "1b", 0, 0, 0.5], ["S", "2d", "1/3", "2/3", 0.2948]], "relaxed_in": "r²SCAN", "before_relaxation": {"source": "a calculated one from the Materials Project", "space_group": "P-3m1", "cell": {"a": 3.38, "c": 5.703}, "sites": [["Li", "1a", 0, 0, 0], ["Co", "1b", 0, 0, 0.5], ["S", "2d", "1/3", "2/3", 0.2943]]}}, "values": {"formation_energy_eV_per_atom": -0.894, "energy_above_hull_meV_per_atom": 0, "cohesive_energy_eV_per_atom": 3.95, "band_gap_eV": 0.99, "gap_is_direct": false, "least_direct_gap_eV": 1.31, "density_g_per_cm3": 3.81, "volume_Å3_per_atom": 14.18, "magnetic_order": "none", "dimensions_of_bonding": 3, "is_polar": false, "nearest_neighbours_Å": {"Co–S": 2.28, "Li–S": 2.58}, "neighbours": {"Li": "6 S at 2.58 Å [LiS₆ octahedron, angles 82 to 98°]", "Co": "6 S at 2.28 Å [CoS₆ octahedron, angles 84 to 96°]", "S": "3 Co at 2.28 Å and 3 Li at 2.58 Å"}, "shortest_distances_of_other_pairs_Å": {"Li–Co": 2.86, "Li–Li": 3.38, "Co–Co": 3.38}, "lowest_mixture_of_other_formulas": [{"formula": "Co3S4", "space_group": "Fd-3m", "share_of_atoms": 0.438, "formation_energy_eV_per_atom": -0.541, "structure_is_from": "the Materials Project"}, {"formula": "Li2S", "space_group": "Fm-3m", "share_of_atoms": 0.375, "formation_energy_eV_per_atom": -1.511, "structure_is_from": "the Materials Project"}, {"formula": "CoS2", "space_group": "Pa-3", "share_of_atoms": 0.188, "formation_energy_eV_per_atom": -0.46, "structure_is_from": "the Materials Project"}], "energy_above_that_mixture_meV_per_atom": -4}, "notes_on_the_results": {"notes": ["Through its 6 S, Li shares faces with 2 Co, edges with 6 Li, and corners with 12 Co. Through its 6 S, Co shares faces with 2 Li, edges with 6 Co, and corners with 12 Li.", "Learned potentials relaxed some other structures of this formula and put them higher, and DFT didn't calculate them, so one may still be lower.", "No lower state came from starting with parallel or opposed spins.", "The band gap is indirect, from a point near k = (0.13, 0.13, 0) to a point near k = (0.27, 0.27, 0). The least direct gap lies at a point near k = (0.22, 0.22, 0). Here k is in the reciprocal axes of the conventional cell.", "At its size, the gap in r²SCAN is typically 20 to 40% too narrow, by our tests, and can be under half the real one."]}, "run_times": {"relaxation_and_ground_state": ["r²SCAN single point, 9 runs: from 4 s (4 atoms, 243 k-points, light settings) to 22 s (8 atoms, 288 k-points, spin-polarised, light settings) on 4 vCPUs, summing to 97 s.", "r²SCAN relaxation (4 atoms, 450 k-points, 8 steps): 8 s on 4 vCPUs (Intel Xeon).", "r²SCAN single point with band energies, 3 runs (4 atoms, 196 k-points): from 5 s (bands at 133 k-points) to 6 s (bands at 12 k-points) on 4 vCPUs, summing to 16 s.", "Together these used 8.1 vCPU-minutes."]}}